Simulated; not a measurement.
{"formula": "Tm2ZnS4", "space_group": "Pnma", "property": "relaxed structure and ground state", "method": {"name": "PBE+D3", "program": "our DFT code", "in_general": "The crystal is relaxed with density functional theory in our DFT code, a plane-wave PAW code, using PBE+D3, with spin. That is PBE, a GGA functional, with the D3(BJ) correction for dispersion forces. DFT starts from a learned potential's guess (PET-MAD or PET-OMat) where that lies near the starting structure, and from the starting structure too where the guess goes far. A few collinear magnetic orders are tried wherever a moment survives, and the relaxation keeps the starting symmetry unless such an order lowers it. All this is at 0 K, for perfectly ordered crystals, without zero-point energy, spin–orbit coupling or a Hubbard U.", "caveats": ["Tm's empty 4f level may really lie below the conduction band, and narrow the gap.", "Holding 4f in the core can leave false steps in formation energy against La and Lu, which keep it in the valence. We haven't measured them in PBE+D3. A frozen 4f shell overstates the lanthanides' contraction. In our r²SCAN tests against measured cells, insulators' volumes were typically 2% too large with Pr or Nd and 1 to 2% too small with Dy to Tm, against 0.5% too large with Y, La or Lu.", "Our PAW files hold the 4f electrons of Tm in the core, as those of a trivalent ion, so its 4f moments and levels are left out unless a method treats that shell by name."]}, "notes": ["Tm is calculated as trivalent, with its 4f electrons held in the core, so their moment and levels are left out. Its PAW file is pslibrary's, regenerated by Quantum ESPRESSO 7.5's atomic code with an added f projector that was set by agreement with VASP."], "values": {"volume_Å3_per_atom": 22.67, "density_g_per_cm3": 5.56, "formation_energy_eV_per_atom": -1.759, "band_gap_eV": 2.32, "least_direct_gap_eV": 2.32, "magnetic_order_without_4f_moments": "none"}, "structure": {"cell": {"a": 13.217, "b": 7.705, "c": 6.234}, "sites": [["Tm", "4a", 0, 0, 0], ["Tm", "4c", 0.2345, 0.25, 0.4952], ["Zn", "4c", 0.4079, 0.25, 0.91], ["S", "4c", 0.0718, 0.25, 0.7451], ["S", "4c", 0.4101, 0.25, 0.2745], ["S", "8d", 0.1692, 0.5103, 0.2412]], "relaxed_in": "PBE+D3", "starting_structure": "a measured one from the Crystallography Open Database", "before_relaxation": {"space_group": "Pnma", "cell": {"a": 13.308, "b": 7.769, "c": 6.285}, "sites": [["Tm", "4a", 0, 0, 0], ["Tm", "4c", 0.2335, 0.25, 0.4944], ["Zn", "4c", 0.4074, 0.25, 0.9141], ["S", "4c", 0.0703, 0.25, 0.745], ["S", "4c", 0.41, 0.25, 0.279], ["S", "8d", 0.1682, 0.5129, 0.2421]]}}, "measured": ["Measured at an unlisted temperature: a = 13.308 Å, b = 7.769 Å and c = 6.285 Å (Lemoine et al., Acta Crystallographica C, 1990; COD 9007748). The relaxed volume is 2.3% smaller. In the measured cell, the relaxed fractional coordinates put every atom within 0.03 Å of its measured place."], "notes_on_the_results": {"notes": ["Relaxed Tm₂ZnS₄: space group Pnma, 28 atoms in the primitive cell, 22.67 Å³ per atom, 5.56 g/cm³", "Neighbours: Tm1 has 6 S (2 at 2.66, 2 at 2.67 and 2 at 2.70 Å) [TmS₆ octahedron, angles 84 to 96°]. Tm2 has 6 S (1 at 2.66, 3 at 2.70 and 2 at 2.72 Å) [TmS₆ octahedron, angles 83 to 96°]. Zn has 4 S (1 at 2.27, 2 at 2.36 and 1 at 2.37 Å) [ZnS₄ tetrahedron, angles 102 to 117°]. S1 has 1 Zn at 2.37 Å and 3 Tm (1 at 2.66 and 2 at 2.67 Å). S2 has 1 Zn at 2.27 Å and 3 Tm (2 at 2.66 and 1 at 2.70 Å). S3 has 1 Zn at 2.36 Å and 3 Tm (2 at 2.70 and 1 at 2.72 Å). The shortest Tm–Zn distance is 3.42 Å and Tm–Tm 3.85 Å.", "Formation energy: −1.759 eV per atom, from hcp Tm (space group P6_3/mmc), hcp Zn (space group P6_3/mmc) and orthorhombic S₈ (space group Fddd).", "Holding 4f in the core can leave false steps in formation energy against La and Lu, which keep it in the valence. We haven't measured them in PBE+D3. A frozen 4f shell overstates the lanthanides' contraction. In our r²SCAN tests against measured cells, insulators' volumes were typically 2% too large with Pr or Nd and 1 to 2% too small with Dy to Tm, against 0.5% too large with Y, La or Lu. Tm's empty 4f level may really lie below the conduction band, and narrow the gap.", "Magnetism: no moments survive from a start with parallel spins. Tm's 4f moment is left out, since its 4f electrons are held in the core.", "Band gap (PBE+D3): 2.32 eV, direct, at Γ."]}, "run_times": {"this_calculation": ["The learned potential PET-OMat, first guess at the structure, which DFT may not use (28 atoms): 7 s on 4 vCPUs (Intel Xeon).", "Our DFT code, PBE+D3 single point, 2 runs (28 atoms): 46 s (72 k-points) and 63 s (18 k-points, spin-polarised) on 4 vCPUs (Intel Xeon).", "Our DFT code, PBE+D3 relaxation (28 atoms, 18 k-points, 6 steps): 42 s on 16 vCPUs (AMD EPYC).", "Our DFT code, PBE+D3 single point with band energies (28 atoms, 18 k-points, bands at 36 k-points): 17 s on 16 vCPUs (Intel Xeon).", "Our DFT code, PBE+D3 single point with band energies (28 atoms, 18 k-points, bands at 4 k-points): 32 s on 4 vCPUs (Intel Xeon).", "s-dftd3, D3 dispersion energies at several volumes (28 atoms): 2 s on 4 vCPUs (Intel Xeon).", "Together these used 26 vCPU-minutes."]}}